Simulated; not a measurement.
{"formula": "Mg3V2O8", "space_group": "R-3m", "property": "point defect", "of": {"defect": "interstitial Mg"}, "method": {"name": "r²SCAN supercell at one k-point, searched from several starting structures in PBEsol, corrected for its size, and set against HSE06's band edges", "program": "VASP 6.6.1, with our DFT code for the band edges and the permittivity, and pydefect 0.10.1 for the correction"}, "notes": ["Charges from +2 to −4 were calculated, in a supercell of 78 atoms whose images lie 9.8 Å apart. There, at one mean-value k-point, away from Γ, VASP relaxed 18 defect structures with PBEsol, and then, with r²SCAN, the best at each charge that the defect held. A relaxation stops, often at its first step in the second functional, once it is predicted to gain under 4 meV more in the first or 8 meV in the second, and that gain is counted. One that runs out of steps may have up to 50 meV left. The size correction (after Kumagai and Oba) uses a static permittivity of 8.4 to 9.3 by axis.", "Each charge's spin was chosen at a k-point that splits degenerate levels, and in PBEsol unless another came close there, so a higher one may be the true one. Only its likeliest places were calculated, so a lower one may have been missed. Only the nearest neighbours are listed, so longer bonds may be left out.", "The remaining notes are on the crystal's structure and ground state.", "In our tests on thirteen oxides of pentavalent V, the gap in r²SCAN was from 13% narrower than the measured one to 30% wider, and more often wider."], "caution": "Some of these results are doubtful; see the notes after them.", "values": {"stable_charges": null, "transition_levels": null, "formation_energy_with_fermi_level_at_valence_band_top_eV": null, "formation_energy_with_fermi_level_in_mid_gap_eV": null}, "structure": {"cell": {"a": 5.992, "c": 13.728}, "sites": [["Mg", "9d", 0.5, 0, 0.5], ["V", "6c", 0, 0, 0.3759], ["O", "6c", 0, 0, 0.2445], ["O", "18h", 0.154, 0.846, 0.5824]], "relaxed_in": "r²SCAN", "starting_structure": "a calculated one from the Materials Project"}, "ground_state": {"method": "r²SCAN", "program": "our DFT code", "energy_above_hull_meV_per_atom": 19, "magnetic_order": "none"}, "notes_on_the_results": {"notes": ["The band edges are HSE06's, by our DFT code, 5.0 eV apart. Aligned by the mean electrostatic potential, HSE06's valence-band top lies 0.74 eV below r²SCAN's, and its conduction-band bottom 0.54 eV above r²SCAN's, whose gap is 3.69 eV with the supercell's settings. Unless it is said below, a deep level stays put while those edges move, so its depth changes by that edge's shift.", "The defect's levels aren't settled, since at a charge of −1 a run didn't finish or didn't settle.", "The study goes on without counting those runs of the defect, so none of the numbers below is settled. That leaves no calculated state at a charge of −1, though one there may be stable. It may lie far lower, so any formation energy below may be far too high, and any charge beyond those that were calculated is a guess. As the Fermi level rises through the gap, the defect's charge goes from +2 to +1, then 0, then −2. (+2/+1) lies 3.57 eV above the valence-band top and 1.41 eV below the conduction-band bottom. (+1/0) lies 3.90 eV above the valence-band top and 1.08 eV below the conduction-band bottom. (0/−2) isn't settled: at a charge of −1, a state that holds its hole may be missing. Whatever that state's energy, the charges 0 and −2 cross 4.40 eV above the valence-band top and 0.58 eV below the conduction-band bottom. The charge of 0 may not be stable at all, since the state at a charge of −1 may lie lower.", "At a charge of +2, it has 6 O at 2.07 Å. At a charge of +1, with one unpaired electron and 76% of the atoms' spin on six V, it has 6 O at 2.07 Å. At a charge of 0, with two unpaired electrons and 81% of the atoms' spin on six V, it has 6 O at 2.06 Å. At a charge of −2, with four unpaired electrons and 87% of the atoms' spin on six V, it has 6 O at 2.06 Å.", "Formation energy, not settled: −1.52 eV with the Fermi level in mid-gap (−6.49 eV at the valence-band top and −0.19 eV at the conduction-band bottom), under the conditions of growth that favour the defect most, with a chemical potential, counted from the element at 0 K, of −3.37 eV for Mg, in equilibrium with solid MgO from the Materials Project and solid MgVO₃ from the Materials Project. Under the conditions that favour it least, it costs 1.58 eV more. Where the energy is below zero, the defect would form until it had moved the Fermi level.", "At a charge of +1 the defect can capture a hole from the valence-band top, which frees 3.57 eV. Its luminescence isn't settled, since its levels aren't, so these numbers are only for information. The atoms then move, by 0.3 amu^½ Å in mass-weighted distance, and give 0.33 eV to phonons, so the emission peaks at 3.24 eV. Of that relaxation, 0.28 eV is the correction for the cell's size, mostly for the ions' polarisation beyond it. The motion and its forces are only those within the cell. They relax too little within the cell for the phonons' energy to be told from noise, but by a classical estimate the band is 0.31 eV wide at half its height at 300 K. As it came, that energy is 96 meV, for a Huang–Rhys factor of 3.4, which is only for information. The two states' parabolas cross 7.9 eV up, which is the classical barrier to capture without light. Any error in HSE06's gap passes into these energies.", "At a charge of −1 at least one starting structure didn't settle, or rearranged the whole cell, and is left out. At a charge of −2 the defect has more electrons than its kind usually holds. The extra electrons may be trapped on the host's atoms beside it, and no run shows whether they would be lower if trapped far away.", "The remaining notes are on the crystal's structure and ground state.", "The crystal lies 19 meV per atom above another structure of this formula, one from the Materials Project in space group Cmce."], "on_the_method": {"known_error": "This sort of defect wasn't checked systematically, but donors' levels deeper than 0.1 eV were 0.4 eV from measured ones on average, and anion vacancies' 0.6 eV; formation energies were 0.5 eV off for Schottky and Frenkel pairs, nearly all in halides, and a like calculation of neutral oxygen vacancies was 0.8 eV off."}}, "run_times": {"this_property": ["Our DFT code, r²SCAN single point (13 atoms, 4×4×4 k-mesh): 5 s on 4 vCPUs (AMD EPYC).", "Our DFT code, HSE06 single point with band energies (13 atoms, 50 k-points, bands at 4 k-points): 32 s on 16 vCPUs (AMD EPYC).", "Our DFT code, r²SCAN single point with band energies (13 atoms, 5×5×5 k-mesh, bands at 4 k-points): 6 s on 4 vCPUs (AMD EPYC).", "Our DFT code, r²SCAN DFPT Γ-point phonons, permittivity and Born charges with their ground state (13 atoms, 4×4×4 k-mesh, further k-points of its own for the field's response): 18 s on 16 vCPUs (AMD EPYC).", "pydefect, finite-size charge corrections, 20 runs: 2 to 8 s each on 4 vCPUs, summing to 66 s.", "Its runs, timed or not, include those on the perfect crystal, and any on an element, but not those behind its hull of competing phases."]}}